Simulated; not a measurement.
{"formula": "In2GaCrO6", "space_group": "R3", "property": "magnetocrystalline anisotropy and orbital moments", "method": {"name": "r²SCAN with spin–orbit coupling, in the projected form, by second variation", "program": "dft", "known_error": "On insulators with first-row d³ or high-spin d⁵ ions in our tests, it missed the measured anisotropy by up to 0.35 meV per magnetic atom. On eight of those in the DFT code, second variation missed by up to 0.13 meV, which was half of that crystal's measured value, and gave the wrong sign for one with a tiny anisotropy. r²SCAN has no unique form for spins that can tilt. On 60 random magnets with small cells, in the DFT code but with older PAW data and coarser k-meshes, the spin–orbit part in its multicollinear form, which we trust less, differed from the projected form's by a median of 21%, and had the other sign for 6. In the projected form, second variation came within 10% of self-consistent runs for 56 of the 58 of those that had both."}, "notes": ["These values belong to the calculated collinear order, which may well not be the real one, and another order would have others.", "The anisotropy is for 0 K, and includes the dipolar energy. We haven't tested the orbital moments against measurements.", "The remaining notes are on the crystal's structure and ground state.", "In our tests on oxides, the gap in r²SCAN with a U missed measured ones by 0.5 eV on average, and was about as often too wide as too narrow.", "r²SCAN+U can choose the wrong magnetic order, or give one to a crystal that really has none."], "caution": "Some of these results are doubtful; see the notes after them.", "values": {"anisotropy_constant_MJ_per_m3": 0.018, "anisotropy_energy_meV_per_magnetic_atom": 0.012, "easy_axis": "c", "direction_is_clear_of_the_known_error": false, "spin_magnetisation_T": 0.32, "orbital_moments_μB": {"spins along c": {"Cr": -0.025}, "spins along a": {"Cr": -0.024}}}, "structure": {"cell": {"a": 5.255, "c": 13.786}, "sites": [["In", "3a", 0, 0, 0], ["In", "3a", 0, 0, 0.4978], ["Ga", "3a", 0, 0, 0.2161], ["Cr", "3a", 0, 0, 0.7119], ["O", "9b", 0.0552, 0.3496, 0.2835], ["O", "9b", 0.0565, 0.7057, 0.784]], "relaxed_in": "r²SCAN+U (U = 1 eV on Cr)", "starting_structure": "a calculated one from the Alexandria database"}, "ground_state": {"method": "r²SCAN+U", "program": "dft", "energy_above_hull_meV_per_atom": 45, "magnetic_order": "ferromagnetic", "kind_of_order_is_decided_in_this_method": false}, "notes_on_the_results": {"notes": ["Spin–orbit coupling is added to the collinear state by second variation. In r²SCAN the spin moments within atomic spheres are Cr 2.42 μB. This calculation leaves out the U, so its moments and gap differ from the ground state's. Without spin–orbit coupling, and on a rough k-mesh, the gap is about 1.7 eV.", "The easy axis comes out as c. Spins at right angles to it, along a, cost 0.0123 meV per magnetic atom more, so K = 0.0180 MJ/m³. K is less than semilocal functionals usually miss by in an insulator, so which direction is easier isn't settled.", "In meV per magnetic atom, the energy along a less that along c is made of +0.0141 from spin–orbit coupling in second variation and −0.0018 from the dipolar fields between the atoms (without a sample's shape). Half the change in each element's spin–orbit energy is In +0.0011, Ga −0.0003, Cr +0.0128, O +0.0005. That splits what two elements cause together equally between them, and would add up to the first part if second order were exact.", "Orbital moments are means over a site's atoms, projected on orthogonalised (Löwdin) atomic orbitals, in second variation, and positive where parallel to the atom's spin.", "The anisotropy field 2|K|/M would be 0.142 T and the hardness 0.47, but no field, magnetic hardness or energy product is given as a value, since K's sign isn't settled.", "The dipolar part is summed over the spin density of the run without spin–orbit coupling. It leaves out each atom's field on itself, taking an atom to be all the points that lie nearest to it. With touching spheres as the atoms, it would be −0.0006 meV per magnetic atom, in place of −0.0018.", "In its projected form, r²SCAN sees the spin density only along the direction that is being tested, so a tilt of the spins away from that direction has no exchange field.", "The finest k-mesh has 784 points, with a smearing of 0.05 eV. The directions are compared by their free energies at that smearing. The PAW data and the cutoff, of 594 eV, are the defaults of the DFT code.", "The remaining notes are on the crystal's structure and ground state.", "The magnetic order is undecided, since the lowest states are too close to rank with confidence.", "The gap depends on the order: in r²SCAN+U and on the same k-points, another state, with opposed spins and no net moment, has a gap that is 0.15 eV wider."]}, "run_times": {"this_property": ["r²SCAN single point (10 atoms, 98 k-points, spin-polarised): 14 s on 4 vCPUs (Intel Xeon).", "NumPy and SciPy, dipolar sum over the spin density: 6 s on 4 vCPUs (Intel Xeon).", "r²SCAN single point with force-theorem magnetic anisotropy, continued from the converged state, 2 runs (10 atoms, 98 k-points, spin-polarised): 31 s and 1.8 min (784-point k-mesh for the non-self-consistent bands) on 4 vCPUs (Intel Xeon).", "Together these used 11 vCPU-minutes."]}}